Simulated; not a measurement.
{"formula": "Ba2MnAlS5", "space_group": "Cmc2_1", "property": "altermagnetism and spin splitting", "method": {"name": "r²SCAN+rVV10", "program": "dft", "known_error": "Its classing of a given order agreed with a second analysis for all 137 antiferromagnets in our tests, and r²SCAN overstated the largest splitting by 40% in the one metal that we set against photoemission (Yang et al., arXiv:2405.12575)."}, "notes": ["These values belong to the calculated collinear order, which may well not be the real one, and another order would have others.", "The remaining notes are on the crystal's structure and ground state.", "r²SCAN+rVV10 can choose the wrong magnetic order, or give one to a crystal that really has none."], "caution": "Some of these results are doubtful; see the notes after them.", "structure": {"cell": {"a": 3.962, "b": 17.567, "c": 12.552}, "sites": [["Ba", "4a", 0, 0.119, 0], ["Ba", "4a", 0, 0.137, 0.3768], ["Mn", "4a", 0, 0.2094, 0.6622], ["Al", "4a", 0, 0.4297, 0.2504], ["S", "4a", 0, 0.0652, 0.6504], ["S", "4a", 0, 0.291, 0.0434], ["S", "4a", 0, 0.3105, 0.3117], ["S", "4a", 0, 0.3391, 0.6835], ["S", "4a", 0, 0.5015, 0.3937]], "relaxed_in": "r²SCAN+rVV10", "starting_structure": "a calculated one from the Alexandria database"}, "values": {"is_altermagnet": true, "largest_spin_moment_within_a_sphere_μB": 3.67, "wave_type": "d", "mean_splitting_in_the_top_1_eV_of_filled_states_eV": 0.006, "mean_splitting_in_the_bottom_1_eV_of_empty_states_eV": 0.001, "largest_splitting_in_those_filled_states_eV": 0.058, "is_clearly_below_other_sorts_of_order": false, "best_other_order_less_best_altermagnet_meV_per_magnetic_atom": 0.7}, "ground_state": {"method": "r²SCAN+rVV10", "program": "dft", "energy_above_hull_meV_per_atom": 82, "magnetic_order": "antiferromagnetic"}, "notes_on_the_results": {"notes": ["In the calculated order, spins are parallel out to 3.96 Å, and opposed in all of the Mn–Mn pairs at 6.73 Å and in none at 7.92 Å. The real crystal's pattern can be another.", "It is an altermagnet, of d-wave type. No translation or inversion takes one spin's atoms to the other's, but a twofold screw rotation does. So the two spins' bands are split, with a sign that changes across two surfaces through Γ. Of the orders that were searched, the best that isn't an altermagnet lies within 1 meV per Mn of it, which is too close to rank. That compares the best order of each sort on the structure and k-points of the search's rougher runs, and so leaves out what each gains by relaxing. An order that alternates from cell to cell is no altermagnet. For each of the 5 distinct ways to double the cell, the one that is most like this order was also run, with no atom moved from this order's own relaxed structure. The lowest of those, which alternates across the (001) planes, lies within 1 meV per Mn of it, which is too close to rank. The energy that is given for the best other order counts the lowest of the doubled cells too.", "The splittings leave out spin–orbit coupling, and are between each band and the same band of the other spin at its k-point. A mean splitting is over a mesh of 251 k-points that is skewed to keep off the planes where symmetry allows no splitting. The largest splitting found in the top 1 eV of the filled states is 0.058 eV, between −1.02 and −0.96 eV from the valence top, at a point near k = (0.15, 0.55, 0.22). Bands are paired in order of energy, which understates a splitting where they cross. Here k is in the reciprocal axes of the conventional cell.", "The remaining notes are on the crystal's structure and ground state.", "Calculated moments can open a gap as narrow as this crystal's in one that is really a metal, as r²SCAN's do in TaSe₂, though a real gap may also be wider."]}, "run_times": {"this_property": ["r²SCAN+rVV10 single point with band energies (18 atoms, 120 k-points, bands at 125 k-points, spin-polarised): 62 s on 16 vCPUs (AMD EPYC).", "r²SCAN+rVV10 single point, 6 runs (spin-polarised): from 16 s (18 atoms, 80 k-points) to 50 s (36 atoms, 40 k-points) on 16 vCPUs (AMD EPYC), summing to 3.3 min.", "Together these used 70 vCPU-minutes."]}}